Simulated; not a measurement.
{"material": "amorphous B₀.₆Y₀.₄O₁.₂₉N₀.₁₄ on Si₃Ge", "family": "amorphous insulators on silicon, germanium and other cubic channels", "design": {"channel": "Si3Ge", "host": "B", "guest": "Y", "share": 0.4, "nitrogen": 0.1}, "what": "one cell of amorphous B₀.₆Y₀.₄O₁.₂₉N₀.₁₄", "formula": "Y19B28N7O60", "method": "Quenched from the melt with the learned potential PET-MAD, which also gave the vibrations, and relaxed with its cell in r²SCAN (our DFT code). The gap with vibrations is from one snapshot, so its difference from the gap at rest is noisy. A gap is at Γ. It passes over one filled level for every 20 anions, and up to as many empty ones that are spread over fewer than ten atoms. The optical permittivity is from r²SCAN in VASP.", "check_against_measurements": {"summary": "This method failed its check, against internal photoemission from one group on 12 channels and photoemission from seven groups on silicon. Between channels, a change in the insulator's conduction edge over the channel's valence edge was 0.68 eV off (root mean square), where 0.5 was allowed and predicting no change gives 0.70. A change of insulator was 0.69 eV off for electrons, against 0.64, and 0.87 for holes, against 0.92. Without silica, both were about twice as far off as predicting no change. Against internal photoemission, the conduction edges of insulators other than silica lay 0.5 eV too low on silicon, on average, and 0.5 eV too high on germanium. Barriers for holes were 0.7 eV too high on average, and Al₂O₃'s and HfO₂'s on silicon 0.9 to 2.3 eV too high. Nine of the alloy channels weren't compared, SiGe among them. The channel's gap, which the barrier for electrons subtracts, is unchecked, as are the density, the permittivity and the bonds.", "properties": {}}, "caveats": ["By our own rule, a cell is partly crystallised if its cations' strongest Bragg peak is over half a perfect crystal's. Glassy ones have 0.15 to 0.4 of it, and some lie between.", "The hybrid's gaps of these glasses can miss those of real films by about 2 eV either way. Silica's is 9.9 eV against a measured 8.9 (Afanas'ev and Stesmans, 2000)."], "quench_ps": 14.4, "partly_crystallised": false, "density_g_cm3": 3.359, "optical_permittivity_zz": 3.002, "gap_ev": {"r2scan": 4.457, "hse06": 5.466, "dielectric_dependent_pbe0": 6.959, "dielectric_dependent_pbe0_with_vibrations": 6.838}, "cations": {"B": {"anions_around": 2.964, "median_bond_angstrom": 1.381}, "Y": {"anions_around": 6.842, "median_bond_angstrom": 2.326}}, "largest_force_left_ev_angstrom": 0.041, "structure_from_learned_potential": {"lattice_angstrom": [[11.48, 0.0, 0.0], [0.0, 11.48, 0.0], [0.0, 0.0, 11.48]], "sites_fractional": [["Y", 0.3832, 0.1295, 0.5113], ["B", 0.4864, 0.1359, 0.778], ["B", 0.166, 0.524, 0.0139], ["B", 0.9191, 0.6171, 0.5613], ["B", 0.4048, 0.944, 0.6998], ["O", 0.4796, 0.6554, 0.9663], ["O", 0.8292, 0.4907, 0.1131], ["O", 0.4676, 0.4959, 0.6069], ["B", 0.2399, 0.2351, 0.7002], ["Y", 0.7606, 0.5123, 0.9404], ["O", 0.3647, 0.8764, 0.9392], ["O", 0.2323, 0.2314, 0.3997], ["B", 0.0412, 0.5415, 0.3908], ["O", 0.5281, 0.8373, 0.1423], ["O", 0.6686, 0.8225, 0.6151], ["O", 0.4471, 0.094, 0.1118], ["O", 0.1659, 0.6543, 0.734], ["O", 0.0734, 0.9059, 0.2441], ["O", 0.9268, 0.3363, 0.6485], ["B", 0.5979, 0.8538, 0.7049], ["O", 0.7206, 0.6964, 0.0391], ["Y", 0.5368, 0.9523, 0.9705], ["B", 0.8137, 0.3904, 0.1677], ["B", 0.7031, 0.4469, 0.3494], ["O", 0.9506, 0.1463, 0.8127], ["O", 0.1602, 0.8561, 0.9247], ["Y", 0.8405, 0.791, 0.7109], ["O", 0.4826, 0.1183, 0.8947], ["O", 0.1628, 0.4515, 0.6871], ["B", 0.4714, 0.116, 0.2219], ["O", 0.1323, 0.2036, 0.668], ["Y", 0.2206, 0.5574, 0.2478], ["B", 0.2513, 0.8922, 0.5873], ["O", 0.4183, 0.6103, 0.251], ["O", 0.4932, 0.6912, 0.4361], ["O", 0.7036, 0.9893, 0.0641], ["N", 0.7261, 0.3313, 0.7118], ["Y", 0.0959, 0.3357, 0.5265], ["O", 0.2877, 0.9127, 0.7033], ["Y", 0.3204, 0.2025, 0.9993], ["O", 0.6428, 0.3289, 0.9078], ["B", 0.8109, 0.8711, 0.3115], ["O", 0.8872, 0.4069, 0.8382], ["B", 0.5498, 0.3808, 0.9741], ["B", 0.8486, 0.3594, 0.7355], ["N", 0.1955, 0.7825, 0.5654], ["O", 0.5867, 0.1133, 0.2615], ["O", 0.7007, 0.3992, 0.4586], ["N", 0.1616, 0.5046, 0.8909], ["B", 0.4134, 0.6303, 0.3688], ["B", 0.632, 0.1287, 0.3773], ["O", 0.593, 0.4542, 0.055], ["O", 0.534, 0.2504, 0.7444], ["O", 0.2644, 0.2578, 0.816], ["O", 0.0931, 0.4396, 0.3486], ["O", 0.8243, 0.0838, 0.6556], ["B", 0.6373, 0.2979, 0.7903], ["Y", 0.3846, 0.4053, 0.7542], ["O", 0.8362, 0.6853, 0.8718], ["O", 0.1286, 0.4496, 0.0998], ["O", 0.0738, 0.6446, 0.3418], ["O", 0.8729, 0.2896, 0.1347], ["O", 0.102, 0.2171, 0.9967], ["N", 0.7981, 0.6222, 0.5846], ["O", 0.237, 0.0417, 0.9495], ["Y", 0.0645, 0.2844, 0.1649], ["Y", 0.0589, 0.83, 0.4247], ["O", 0.2827, 0.9664, 0.5025], ["B", 0.2563, 0.9267, 0.9377], ["B", 0.9029, 0.062, 0.7389], ["B", 0.6113, 0.8607, 0.2107], ["N", 0.9971, 0.7076, 0.6033], ["O", 0.941, 0.9489, 0.7649], ["O", 0.5993, 0.5571, 0.8175], ["O", 0.5719, 0.1485, 0.4731], ["O", 0.9713, 0.5268, 0.4876], ["O", 0.6728, 0.5601, 0.3237], ["B", 0.2866, 0.2129, 0.2975], ["Y", 0.042, 0.0196, 0.9252], ["B", 0.9902, 0.9822, 0.2494], ["Y", 0.6534, 0.4916, 0.6203], ["O", 0.9983, 0.1071, 0.2677], ["O", 0.8687, 0.9536, 0.2464], ["O", 0.3192, 0.2753, 0.6199], ["Y", 0.6908, 0.7184, 0.4457], ["N", 0.4479, 0.0582, 0.6924], ["O", 0.7509, 0.1265, 0.3746], ["O", 0.6362, 0.8804, 0.8126], ["O", 0.7389, 0.3693, 0.2614], ["O", 0.3906, 0.1449, 0.3078], ["O", 0.8971, 0.0446, 0.046], ["B", 0.5004, 0.6096, 0.8594], ["B", 0.1165, 0.7144, 0.6341], ["B", 0.8144, 0.9603, 0.0308], ["Y", 0.7909, 0.2232, 0.5399], ["O", 0.258, 0.252, 0.1898], ["O", 0.9688, 0.2204, 0.4404], ["O", 0.3129, 0.5916, 0.4224], ["O", 0.8491, 0.8559, 0.9844], ["N", 0.6877, 0.8561, 0.2953], ["O", 0.4753, 0.8435, 0.683], ["O", 0.863, 0.8046, 0.3927], ["B", 0.9938, 0.1126, 0.3978], ["B", 0.7987, 0.7468, 0.9677], ["O", 0.399, 0.6094, 0.7865], ["O", 0.4365, 0.3639, 0.9469], ["B", 0.1559, 0.5353, 0.7719], ["Y", 0.2812, 0.7051, 0.909], ["Y", 0.0603, 0.307, 0.8315], ["Y", 0.3775, 0.6643, 0.5932], ["Y", 0.5749, 0.6217, 0.1391], ["Y", 0.7816, 0.1301, 0.186], ["O", 0.0069, 0.0124, 0.4524], ["O", 0.2215, 0.6213, 0.0646]]}, "structure_after_r2scan": {"lattice_angstrom": [[11.383, -0.04, -0.059], [-0.04, 11.509, -0.241], [-0.059, -0.241, 11.514]], "sites_fractional": [["Y", 0.374, 0.1197, 0.5026], ["B", 0.4915, 0.142, 0.7704], ["B", 0.1623, 0.5231, 0.015], ["B", 0.9177, 0.6192, 0.5668], ["B", 0.4002, 0.9543, 0.6979], ["O", 0.4758, 0.6502, 0.9719], ["O", 0.8345, 0.4828, 0.1156], ["O", 0.467, 0.4971, 0.6029], ["B", 0.2396, 0.2336, 0.6929], ["Y", 0.7627, 0.5084, 0.9453], ["O", 0.3686, 0.8761, 0.9345], ["O", 0.227, 0.2255, 0.389], ["B", 0.0419, 0.5442, 0.3976], ["O", 0.5274, 0.8463, 0.1368], ["O", 0.6576, 0.8169, 0.6153], ["O", 0.4506, 0.0992, 0.1036], ["O", 0.1524, 0.6538, 0.7509], ["O", 0.0779, 0.898, 0.2573], ["O", 0.9324, 0.3407, 0.6493], ["B", 0.5881, 0.8538, 0.7045], ["O", 0.7246, 0.6922, 0.0445], ["Y", 0.5377, 0.9632, 0.9691], ["B", 0.8188, 0.3837, 0.1677], ["B", 0.7028, 0.4388, 0.3478], ["O", 0.9503, 0.1484, 0.8133], ["O", 0.1617, 0.8594, 0.9236], ["Y", 0.8296, 0.7919, 0.718], ["O", 0.489, 0.1248, 0.8868], ["O", 0.1779, 0.456, 0.6856], ["B", 0.4724, 0.1127, 0.2163], ["O", 0.1288, 0.206, 0.6611], ["Y", 0.2128, 0.5686, 0.2474], ["B", 0.2454, 0.8911, 0.5948], ["O", 0.4138, 0.6202, 0.249], ["O", 0.4942, 0.6931, 0.4381], ["O", 0.7102, 0.9966, 0.0604], ["N", 0.7307, 0.3368, 0.7111], ["Y", 0.0987, 0.3403, 0.5246], ["O", 0.2801, 0.9374, 0.7047], ["Y", 0.3253, 0.2083, 0.9923], ["O", 0.6464, 0.3317, 0.9064], ["B", 0.8123, 0.8666, 0.3132], ["O", 0.8945, 0.4092, 0.8418], ["B", 0.5512, 0.384, 0.9717], ["B", 0.854, 0.3648, 0.7366], ["N", 0.1952, 0.777, 0.5859], ["O", 0.5872, 0.1054, 0.2584], ["O", 0.7014, 0.3918, 0.4552], ["N", 0.1623, 0.4972, 0.8926], ["B", 0.4118, 0.6358, 0.3678], ["B", 0.6285, 0.1226, 0.3762], ["O", 0.5942, 0.4555, 0.058], ["O", 0.5374, 0.2561, 0.7384], ["O", 0.2676, 0.2571, 0.8085], ["O", 0.0951, 0.4442, 0.3496], ["O", 0.8197, 0.0837, 0.6561], ["B", 0.6412, 0.303, 0.7877], ["Y", 0.3851, 0.4079, 0.7478], ["O", 0.825, 0.6778, 0.8684], ["O", 0.1307, 0.4483, 0.1], ["O", 0.069, 0.6483, 0.3521], ["O", 0.8812, 0.2835, 0.1357], ["O", 0.1082, 0.2176, 0.9947], ["N", 0.7944, 0.622, 0.5831], ["O", 0.2451, 0.0442, 0.9427], ["Y", 0.0729, 0.2844, 0.1668], ["Y", 0.0611, 0.8358, 0.4393], ["O", 0.2691, 0.9517, 0.499], ["B", 0.2608, 0.9287, 0.9326], ["B", 0.8996, 0.0629, 0.7388], ["B", 0.6109, 0.8622, 0.2089], ["N", 0.9914, 0.7118, 0.6153], ["O", 0.9369, 0.9508, 0.7641], ["O", 0.592, 0.5476, 0.8213], ["O", 0.5633, 0.1444, 0.4685], ["O", 0.9756, 0.5276, 0.4953], ["O", 0.6705, 0.5507, 0.3248], ["B", 0.2881, 0.2091, 0.2901], ["Y", 0.0479, 0.0253, 0.9208], ["B", 0.994, 0.9737, 0.2545], ["Y", 0.6537, 0.489, 0.6163], ["O", 0.0025, 0.1004, 0.2686], ["O", 0.8713, 0.9455, 0.2473], ["O", 0.3178, 0.2717, 0.6115], ["Y", 0.6925, 0.7159, 0.4454], ["N", 0.4523, 0.0628, 0.6842], ["O", 0.7485, 0.1198, 0.3783], ["O", 0.6317, 0.8804, 0.8118], ["O", 0.7416, 0.3608, 0.2581], ["O", 0.3875, 0.1351, 0.3006], ["O", 0.9098, 0.0358, 0.0505], ["B", 0.496, 0.6065, 0.8627], ["B", 0.111, 0.715, 0.6512], ["B", 0.8195, 0.959, 0.0286], ["Y", 0.7951, 0.221, 0.5419], ["O", 0.2677, 0.2553, 0.1855], ["O", 0.9685, 0.225, 0.4353], ["O", 0.3114, 0.5966, 0.4202], ["O", 0.8431, 0.8529, 0.9766], ["N", 0.689, 0.8455, 0.2911], ["O", 0.4637, 0.8482, 0.6838], ["O", 0.8631, 0.8093, 0.3999], ["B", 0.9968, 0.1149, 0.3966], ["B", 0.7939, 0.7425, 0.9664], ["O", 0.3957, 0.6128, 0.7872], ["O", 0.4375, 0.3682, 0.9413], ["B", 0.1571, 0.5346, 0.7768], ["Y", 0.2784, 0.7049, 0.9169], ["Y", 0.0636, 0.3056, 0.8314], ["Y", 0.3783, 0.6644, 0.5937], ["Y", 0.5748, 0.6245, 0.1428], ["Y", 0.7913, 0.1274, 0.1929], ["O", 0.0078, 0.0204, 0.4564], ["O", 0.2089, 0.6267, 0.0664]]}, "run_times": ["r²SCAN and HSE06 on the channel's crystal in our DFT code (8 atoms): 120 s on 16 vCPUs (Intel Xeon).", "melt, quench and vibrations of the glass with PET-MAD, 6 runs (114 atoms): 2,441 to 2,933 s each on 4 vCPUs (AMD EPYC).", "r²SCAN relaxation of the glass in our DFT code, 6 runs (114 atoms): 241 to 974 s each on 16 vCPUs (AMD EPYC, Intel Xeon).", "levels of the glass in our DFT code, once with HSE06 and twice with dielectric-dependent PBE0, 6 runs (114 atoms): 187 to 387 s each on 16 vCPUs (AMD EPYC, Intel Xeon).", "melt and quench of the insulator on the channel with PET-MAD, 10 runs (237 atoms): 617 to 4,186 s each on 16 vCPUs (AMD EPYC, Intel Xeon).", "r²SCAN relaxation of the stack in our DFT code, 10 runs (237 atoms): 182 to 443 s each on 16 vCPUs (AMD EPYC, Intel Xeon)."]}